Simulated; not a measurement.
{"material": "amorphous SiO₂/largely crystalline HfO₂ with an oxide layer of 50% Al and 50% Na", "family": "dipole layers between amorphous silica and largely crystalline hafnia", "design": {"dopant": "Na", "codopant": "Al", "share": 50}, "added_cations_1e14_per_cm2": {"Al": 3.63, "Na": 3.63}, "method": "Learned potentials made this structure. NEP89 quenched the two films, and PET-MAD relaxed them, and then, with every mass set to 25 u, melted the middle of the stack at 5000 K, held it at 3200 K for 4.5 ps, cooled it to 1400 K in 9 ps and then to 100 K, and relaxed it. r²SCAN at 500 eV (PAW, Γ point, dipole correction) then relaxed it for up to 12 steps, towards 0.12 eV/Å. Atoms tagged 0 stayed where the potentials put them, and those tagged 2 moved as one body. The undoped stacks' and crystalline oxides' values were calculated beforehand in the DFT code, with the same PAW files. A threshold shift is the vacuum step of a blank, which is the same stack with a layer of HfO₂, less this stack's.", "check_against_measurements": "This method missed its check: for six elements, differences between mean shifts were 0.32 V off, where 0.25 was allowed and predicting no change gives 0.44. That supports a large change's direction, and not its size. The other quantities are unchecked. Measured with Al alone, in other stacks: +40 mV for each 10¹⁴/cm² (Suarez-Segovia et al., IEEE Electron Device Letters), and +0.12 V for 0.56 nm of its oxide (Zheng et al., IEEE Transactions on Electron Devices, 2022). No measured shift was compared for Na.", "limits": "There is no silicon channel, gate metal or fixed charge, and the layer was put at the interface by hand. The potentials have no explicit long-range electrostatics. PET-MAD's energies favour large dipoles more than r²SCAN's do, so it probably exaggerates differences between layers. The slab's free faces can set its gap. The melt's height is fixed by an assumed volume for each oxide, which the added thickness mostly repeats.", "note": "This is one small glass. Its step scatters from glass to glass by 0.6 to 1.2 V, depending on the layer, so only the mean of many is a prediction. A state's shares are as the DFT code divides it among the atoms, and another division would give other shares.", "zero_of_the_shifts": "The blank only adds HfO₂ to HfO₂, which should shift nothing, yet its vacuum step lies 0.26 ± 0.05 V from that of the stack with no layer, for an unknown cause. So the zero of these shifts is unsure by about that much, and those from the blank were mostly more negative than the measured ones.", "threshold_shift_of_all_cells_V": {"mean": -0.811, "standard_error": 0.077, "cells": 125, "mean_from_the_stack_with_no_layer": -0.545}, "r2SCAN": {"vacuum_step_hafnia_less_silica_eV": -1.775, "slab_gap_eV": 3.819, "highest_filled_state_shares": {"Si": 0.03, "O": 0.94, "Hf": 0.0, "Al": 0.01, "Na": 0.01}, "lowest_empty_state_shares": {"Si": 0.0, "O": 0.39, "Hf": 0.61, "Al": 0.0, "Na": 0.0}, "threshold_shift_V": -0.2, "largest_force_left_eV_per_angstrom": 0.095, "dopants": {"Al": {"effective_coordination_number": 3.96, "oxygen_bond_angstrom": 1.772, "share_of_its_oxygens_on_Si": 0.73, "share_of_its_oxygens_on_Hf": 0.4}, "Na": {"effective_coordination_number": 5.06, "oxygen_bond_angstrom": 2.455, "share_of_its_oxygens_on_Si": 0.82, "share_of_its_oxygens_on_Hf": 0.27}}, "Si_O_Si_bridges": 41, "oxygens_on_one_Si": 15, "O_O_bonds": 0}, "structure_from_the_learned_potentials": {"cell_angstrom": [10.5, 10.5, 28.0], "elements": "Si Si O O O Si O Si Si O O Si O O Si O O O O O O Si O O Si Si Si Si O O O Si O O O O Si O Si O O O O O Si O O O Si O O Si O Si O O Si O O O Si O Si O O O O O Si O Si O O O O Hf O Hf O Hf O O Hf O Hf Hf O O Hf O O O Hf O Hf O Hf O O O Hf O Hf O Hf Hf O Hf O O O O O O O O O O O O Hf O O O O Hf Hf O O Hf O O O Hf Hf Hf O Hf O O Hf O O O O O Al Na O Al O Na Na O O O Al O Al Na", "tags": "0110110001000111101101101011110110011101111111001001001110100000110001002121111122221222211212122111112211122121112121212212121212222122211122111111111111111111", "positions_angstrom": [[5.265, 9.789, 6.096], [7.535, 5.776, 9.132], [1.152, 6.191, 13.142], [4.364, 3.748, 6.501], [8.652, 5.37, 10.259], [1.315, 4.715, 12.549], [2.082, 4.79, 7.151], [4.171, 7.804, 8.109], [0.012, 1.104, 6.823], [4.304, 10.1, 11.91], [4.382, 6.175, 7.828], [0.307, 8.926, 5.831], [2.952, 1.602, 7.306], [6.118, 3.089, 15.477], [8.234, 9.559, 10.988], [9.225, 5.959, 15.251], [5.229, 3.485, 12.992], [5.263, 8.869, 7.473], [9.389, 2.92, 10.818], [8.345, 0.63, 10.549], [6.665, 4.502, 8.621], [5.71, 7.884, 10.538], [1.771, 2.921, 9.064], [0.81, 10.486, 5.934], [0.363, 2.376, 14.541], [8.231, 9.89, 6.068], [0.595, 10.14, 12.673], [5.284, 7.255, 13.73], [2.905, 4.449, 12.39], [0.642, 3.488, 13.378], [0.596, 0.721, 8.321], [8.073, 2.043, 11.275], [1.313, 7.372, 15.469], [3.448, 6.298, 5.46], [4.139, 8.991, 5.17], [7.431, 9.634, 12.497], [3.196, 0.544, 11.232], [6.793, 2.725, 10.577], [2.056, 1.378, 8.639], [5.457, 7.528, 12.124], [9.104, 8.43, 9.734], [0.264, 0.84, 13.841], [6.438, 6.6, 9.928], [7.72, 2.037, 12.868], [9.88, 4.311, 10.183], [3.548, 2.044, 11.694], [1.498, 8.148, 5.04], [10.365, 4.466, 8.628], [10.186, 7.194, 15.684], [6.758, 9.815, 5.409], [2.825, 8.132, 7.251], [5.847, 3.437, 9.516], [8.307, 6.558, 7.92], [2.994, 7.885, 5.643], [4.289, 8.02, 9.712], [2.999, 0.504, 9.621], [4.126, 3.533, 11.837], [8.932, 0.849, 6.46], [9.798, 9.521, 11.936], [9.318, 9.075, 5.142], [3.603, 5.219, 6.721], [0.397, 2.699, 6.712], [4.455, 2.186, 7.107], [5.073, 0.924, 6.27], [4.641, 4.087, 10.4], [0.591, 4.866, 11.096], [5.297, 2.321, 8.506], [10.45, 8.149, 7.25], [1.056, 3.74, 7.821], [6.704, 9.113, 10.297], [9.045, 8.014, 8.079], [8.076, 9.159, 7.501], [2.096, 5.667, 22.9], [7.338, 4.802, 17.032], [9.092, 5.667, 22.897], [8.769, 8.693, 17.538], [8.822, 7.313, 19.156], [3.888, 5.702, 18.83], [1.436, 8.912, 13.247], [7.132, 0.599, 18.867], [9.085, 2.858, 22.956], [2.09, 0.416, 22.906], [0.343, 1.708, 22.534], [0.347, 0.455, 20.951], [9.11, 3.523, 17.18], [9.098, 9.546, 21.437], [9.096, 0.418, 22.908], [0.342, 3.181, 21.148], [3.844, 6.957, 22.532], [0.412, 4.666, 17.191], [2.315, 6.919, 18.255], [5.593, 8.107, 22.96], [7.192, 6.093, 18.782], [5.589, 0.416, 22.893], [2.144, 8.636, 17.108], [7.351, 0.45, 20.95], [2.094, 4.294, 21.429], [9.121, 4.644, 19.134], [2.351, 1.674, 18.588], [1.658, 2.465, 15.569], [5.712, 3.094, 17.425], [3.803, 4.199, 17.278], [9.089, 4.292, 21.431], [7.33, 5.703, 20.95], [0.261, 5.912, 18.818], [3.982, 0.398, 18.841], [5.385, 6.932, 18.74], [5.587, 4.296, 21.433], [2.096, 2.859, 22.957], [5.68, 9.815, 19.42], [2.094, 8.109, 22.958], [4.037, 9.251, 17.647], [2.12, 9.727, 19.289], [7.13, 9.996, 17.118], [7.348, 8.427, 21.148], [10.475, 2.276, 18.042], [5.589, 5.665, 22.911], [9.06, 10.157, 19.132], [3.832, 0.448, 20.945], [7.649, 2.287, 17.822], [5.594, 9.538, 21.429], [5.586, 2.857, 22.957], [0.489, 9.815, 17.266], [3.845, 8.423, 21.14], [10.356, 7.256, 17.332], [3.839, 1.707, 22.526], [1.891, 3.272, 17.477], [3.841, 3.171, 21.132], [7.406, 7.288, 17.004], [7.343, 6.956, 22.534], [0.347, 8.427, 21.138], [0.348, 5.704, 20.945], [7.336, 3.177, 21.138], [0.543, 0.527, 18.829], [0.346, 6.96, 22.528], [2.095, 9.545, 21.431], [3.848, 5.7, 20.948], [5.028, 9.967, 15.991], [9.323, 8.558, 15.506], [1.979, 4.531, 19.28], [7.339, 1.71, 22.528], [9.099, 8.107, 22.96], [4.618, 1.221, 16.866], [5.482, 1.825, 19.076], [6.268, 6.204, 14.481], [3.141, 9.437, 15.45], [5.764, 9.923, 12.922], [2.9, 0.884, 14.277], [9.523, 2.69, 15.39], [6.268, 2.372, 13.886], [5.676, 4.462, 19.195], [10.351, 7.275, 11.353], [4.375, 4.654, 14.768], [5.604, 8.746, 14.335], [1.664, 0.404, 11.739], [5.574, 0.72, 14.17], [7.504, 6.082, 15.718], [3.752, 6.856, 14.03], [2.112, 7.467, 13.894], [8.583, 10.41, 14.298]]}, "structure_after_r2SCAN": {"cell_angstrom": [10.5, 10.5, 28.0], "elements": "Si Si O O O Si O Si Si O O Si O O Si O O O O O O Si O O Si Si Si Si O O O Si O O O O Si O Si O O O O O Si O O O Si O O Si O Si O O Si O O O Si O Si O O O O O Si O Si O O O O Hf O Hf O Hf O O Hf O Hf Hf O O Hf O O O Hf O Hf O Hf O O O Hf O Hf O Hf Hf O Hf O O O O O O O O O O O O Hf O O O O Hf Hf O O Hf O O O Hf Hf Hf O Hf O O Hf O O O O O Al Na O Al O Na Na O O O Al O Al Na", "tags": "0110110001000111101101101011110110011101111111001001001110100000110001002121111122221222211212122111112211122121112121212212121212222122211122111111111111111111", "positions_angstrom": [[5.265, 9.789, 6.096], [7.536, 5.773, 9.119], [1.229, 6.197, 13.078], [4.364, 3.748, 6.501], [8.639, 5.371, 10.259], [1.348, 4.726, 12.475], [2.082, 4.79, 7.151], [4.171, 7.804, 8.109], [0.012, 1.104, 6.823], [4.343, 10.071, 11.838], [4.382, 6.175, 7.828], [0.307, 8.926, 5.831], [2.952, 1.602, 7.306], [6.214, 3.08, 15.352], [8.268, 9.562, 10.887], [9.316, 5.992, 14.992], [5.269, 3.481, 12.928], [5.263, 8.869, 7.473], [9.429, 2.918, 10.765], [8.367, 0.634, 10.443], [6.665, 4.502, 8.621], [5.736, 7.929, 10.457], [1.775, 2.919, 9.066], [0.81, 10.486, 5.934], [0.408, 2.363, 14.399], [8.231, 9.89, 6.068], [0.647, 10.15, 12.552], [5.362, 7.248, 13.622], [2.93, 4.422, 12.333], [0.647, 3.492, 13.254], [0.596, 0.721, 8.321], [8.118, 2.033, 11.194], [1.397, 7.418, 15.316], [3.448, 6.298, 5.46], [4.139, 8.991, 5.17], [7.484, 9.593, 12.397], [3.254, 0.529, 11.155], [6.815, 2.72, 10.547], [2.056, 1.378, 8.639], [5.513, 7.574, 12.039], [9.105, 8.428, 9.721], [0.329, 0.83, 13.733], [6.443, 6.633, 9.869], [7.789, 2.004, 12.79], [9.882, 4.333, 10.17], [3.626, 2.021, 11.628], [1.498, 8.148, 5.04], [10.365, 4.466, 8.628], [10.266, 7.216, 15.462], [6.758, 9.815, 5.409], [2.825, 8.132, 7.251], [5.86, 3.433, 9.499], [8.307, 6.558, 7.92], [2.994, 7.885, 5.643], [4.275, 8.033, 9.705], [3.041, 0.482, 9.556], [4.158, 3.523, 11.786], [8.932, 0.849, 6.46], [9.838, 9.579, 11.827], [9.318, 9.075, 5.142], [3.603, 5.219, 6.721], [0.397, 2.699, 6.712], [4.455, 2.186, 7.107], [5.073, 0.924, 6.27], [4.659, 4.106, 10.363], [0.605, 4.915, 11.042], [5.297, 2.321, 8.506], [10.45, 8.149, 7.25], [1.056, 3.74, 7.821], [6.713, 9.161, 10.194], [9.045, 8.014, 8.079], [8.076, 9.159, 7.501], [2.151, 5.674, 22.674], [7.457, 4.825, 16.831], [9.146, 5.674, 22.671], [8.832, 8.701, 17.32], [8.873, 7.335, 18.946], [3.944, 5.713, 18.602], [1.488, 8.887, 13.053], [7.19, 0.59, 18.654], [9.139, 2.864, 22.73], [2.145, 0.423, 22.68], [0.397, 1.715, 22.308], [0.401, 0.462, 20.724], [9.152, 3.51, 17.006], [9.153, 9.553, 21.211], [9.151, 0.425, 22.682], [0.396, 3.188, 20.922], [3.898, 6.963, 22.306], [0.461, 4.661, 16.982], [2.368, 6.923, 18.038], [5.648, 8.113, 22.733], [7.262, 6.102, 18.559], [5.644, 0.423, 22.667], [2.203, 8.669, 16.926], [7.406, 0.456, 20.724], [2.149, 4.301, 21.203], [9.181, 4.648, 18.938], [2.396, 1.664, 18.379], [1.717, 2.458, 15.402], [5.748, 3.077, 17.273], [3.853, 4.208, 17.07], [9.144, 4.299, 21.204], [7.384, 5.71, 20.724], [0.325, 5.909, 18.593], [4.032, 0.4, 18.629], [5.445, 6.925, 18.484], [5.641, 4.303, 21.207], [2.151, 2.866, 22.731], [5.734, 9.814, 19.199], [2.148, 8.116, 22.732], [4.104, 9.237, 17.453], [2.171, 9.717, 19.057], [7.191, 10.016, 16.898], [7.403, 8.434, 20.921], [10.534, 2.289, 17.87], [5.644, 5.671, 22.685], [9.116, 10.153, 18.926], [3.886, 0.454, 20.719], [7.691, 2.303, 17.679], [5.649, 9.545, 21.203], [5.641, 2.864, 22.731], [0.525, 9.821, 17.06], [3.899, 8.43, 20.914], [10.387, 7.235, 17.113], [3.893, 1.714, 22.3], [1.946, 3.274, 17.287], [3.895, 3.178, 20.906], [7.481, 7.298, 16.778], [7.398, 6.963, 22.308], [0.401, 8.434, 20.911], [0.403, 5.711, 20.719], [7.391, 3.184, 20.912], [0.59, 0.532, 18.612], [0.401, 6.967, 22.302], [2.15, 9.552, 21.205], [3.902, 5.707, 20.722], [5.094, 9.971, 15.821], [9.409, 8.584, 15.294], [2.04, 4.536, 19.066], [7.394, 1.717, 22.302], [9.153, 8.113, 22.734], [4.673, 1.23, 16.704], [5.529, 1.818, 18.909], [6.344, 6.173, 14.313], [3.188, 9.469, 15.254], [5.822, 9.899, 12.813], [2.988, 0.942, 14.096], [9.563, 2.657, 15.24], [6.332, 2.362, 13.773], [5.734, 4.471, 18.982], [10.444, 7.323, 11.332], [4.439, 4.667, 14.675], [5.694, 8.726, 14.241], [1.716, 0.445, 11.65], [5.63, 0.714, 14.035], [7.615, 6.082, 15.509], [3.832, 6.857, 13.93], [2.208, 7.496, 13.757], [8.632, 10.444, 14.162]]}, "run_times": ["melt and quench of 2 cells with the learned potential PET-MAD, 64 runs (160 atoms): 2,497 to 6,176 s each on 4 vCPUs (AMD EPYC, Intel Xeon).", "r²SCAN relaxation, 125 runs (160 atoms): 102 to 936 s each on 16 vCPUs (AMD EPYC, Intel Xeon).", "HSE06 single point, 4 runs (160 atoms): 386 to 855 s each on 16 vCPUs (AMD EPYC, Intel Xeon)."]}